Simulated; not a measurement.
{"formula": "Ni5RuAl6", "space_group": "Cmmm", "property": "orbital make-up of the electronic states", "method": {"name": "r²SCAN, with Löwdin's projections of the states", "program": "our DFT code", "known_error": "In our tests on 61 crystals, our DFT code and VASP agreed within 0.05 eV on a centre and 1 point on a share nine times in ten, but another choice of orbitals often changes a share by 10 to 60% of itself, and typically moves a centre by 0.1 eV, or by 0.3 for an early metal's d and 0.7 for a metal's p."}, "notes": ["Our DFT code projects the states on free atoms' orbitals, made orthogonal by Löwdin's method, and our own script averages over energy, so counts and shares are approximate.", "A shell's centre is the mean energy of the middle 80% of its filled states, over all its element's atoms, and its marks are the means around their 10% and 90% points. Its count includes its share of the bonds, so a formally empty shell has one too.", "Energies are from the Fermi level, and states are counted down to −12 eV, or −17 for Al 3p. A shell may have gaps between its marks, so its centre is a mean and needn't be a level. Weight in a distant band can pull a mark far out, and the centre too.", "Densities of states are of both spins, and are converged to about 5%, except beside narrow peaks and in dips. Those at the Fermi level are averaged over about 0.1 eV, so beside a steep edge they take in its tail.", "The rest of the states lies in shells that aren't named, such as most elements' outer s, or in no orbital, as between the atoms. Most metals' empty p shells aren't projected on, so their neighbours' counts and shares take in part of that weight."], "structure": {"cell": {"a": 4.093, "b": 12.3, "c": 5.73}, "sites": [["Ni", "2a", 0, 0, 0], ["Ni", "4i", 0, 0.3314, 0], ["Ni", "4j", 0, 0.3332, 0.5], ["Ru", "2d", 0, 0, 0.5], ["Al", "4l", 0, 0.5, 0.2438], ["Al", "8n", 0, 0.1683, 0.2472]], "relaxed_in": "r²SCAN", "starting_structure": "a calculated one from the Alexandria database"}, "values": {"filled_shells": {"Ni 3d": {"electrons_per_atom": 9.0, "centre_eV": -2.45, "lower_mark_eV": -4.1, "upper_mark_eV": -1.2}, "Ru 4d": {"electrons_per_atom": 7.7, "centre_eV": -2.95, "lower_mark_eV": -5.6, "upper_mark_eV": -1.2}, "Al 3p": {"electrons_per_atom": 2.3, "centre_eV": -4.57, "lower_mark_eV": -8.4, "upper_mark_eV": -1.4}}, "states_at_the_fermi_level_per_eV_per_atom": 0.44, "mean_states_per_eV_per_atom_in_ranges_from_the_fermi_level": {"−1.5 to 0 eV": 0.46, "−0.3 to 0 eV": 0.48, "0 to 0.3 eV": 0.44, "0 to 1.5 eV": 0.32}, "shares_at_the_fermi_level_percent": {"Ni 3d": 49, "Al 3p": 26, "Ru 4d": 13, "the rest": 12}, "states_at_the_fermi_level_per_eV_per_atom_of_its_element": {"Ni 3d": 0.52, "Ru 4d": 0.71, "Al 3p": 0.23}}, "ground_state": {"method": "r²SCAN", "program": "our DFT code", "energy_above_hull_meV_per_atom": 25, "magnetic_order": "none"}, "notes_on_the_results": {"notes": ["Within 1.5 eV of the Fermi level the density of states, per eV and atom and averaged over about 0.1 eV, is highest (1.01) at the lower end of that range. Within 1.5 eV of the Fermi level it is lowest (0.17) at the upper end of that range."]}, "run_times": {"this_property": ["Our DFT code, r²SCAN single point with density of states (12 atoms, 486 k-points, 3,468-point k-mesh for the density of states): 41 s on 16 vCPUs (AMD EPYC)."]}}